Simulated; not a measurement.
{"fragment": "SiH2CH3", "formula": "SiCH5", "covered_by": "CH3*, 12 in the cell, or 7.8 a nm²", "face": "NbSi₂(10-12)", "about": "Part of a network of reactions for the thermal atomic layer deposition of NbSi2 on itself. The slab was cut from the crystal at rev-vdW-DF2's lattice (a = 4.810, c = 6.607 Å), and is 7.6 Å thick, with its lowest 52% of atoms held and Si outermost. In rev-vdW-DF2 it had the lowest surface energy, by only 1 to 3%, of 24 endings of 6 low-index faces that aren't polar, each in its smallest cell, at chemical potentials midway between those of the film's equilibria with its two neighbouring solids. In rev-vdW-DF2's tests of this slab with Cl, CO and an adatom, a finer k-mesh than the energies' moved an energy of adsorption by up to 0.006 eV (0.5%), a wider cell (where the site was the same) by 0.01 eV (1.0%), and more held layers by 0.03 eV (2.5%), where the percentages are of those energies' mean size.", "method": "Plane-wave PAW DFT in our DFT code. rev-vdW-DF2 made the structures and vibrations, from starts that learned potentials proposed, and r²SCAN+rVV10, optB88-vdW and RPBE are single points on those structures. optB88-vdW is close kin to rev-vdW-DF2, so their agreement shows little. RPBE has no dispersion, so it binds large fragments too weakly, to the slab and to each other. A star marks what is adsorbed. Energies are electronic, with no zero-point energy unless they say so. PET-MAD ran with D3 dispersion. The slab is Nb27Si60, with its lowest 45 atoms held, in a cell of 1.53 nm² by 25 Å, with a dipole correction. Its k-mesh is 2×2 shifted for structures and 3×3 shifted for energies, which are extrapolated from a Gaussian smearing of 0.2 eV. Each energy had a search for lower electronic states. rev-vdW-DF2's also tested for a magnet, and the other methods have spin only where it found one. In a bond or a structure the slab's atoms are marked (s) and the layer's (l), and z is from the slab's highest atom under the layer alone. Atoms count as bonded within 1.22 times the sum of their covalent radii plus 0.1 Å, and hollows of different stacking aren't told apart. Wavenumbers are with the slab held still, so by the reduced mass the stretch of a bond to one of its atoms is too low, by up to about half where that atom is much the lighter. The layer is held still too, so the stretch of a heavy atom's bond to one of its light atoms can be several times too low. The layer's copies are spectators, and whatever the equation names is added to them. Every structure has that same count, which stay whole on the slab but are arranged anew, and its energy is taken against the layer alone, as its own search arranged it, which needn't be the lowest way. What is added can squeeze the spectators into the rest of a small cell, which can cost more than on a wide face at this coverage. Only a metal atom that is added, bare or in a complex, may bond to spectators, and not if one of its ligands is their like. Any other bond to one counts as another species, and so as another step. Whether such a layer would form, or last at a process's temperature, isn't tested here.", "the_layer_alone_in_rev-vdW-DF2": {"copies_by_their_bonds": {"C to 1 Si": 6, "C to 1 Nb and 1 Si; H to 1 Nb": 5, "C to 1 Nb": 1}, "it_rebuilds_the_face": "It moves atoms of the slab by up to about 1.5 Å."}, "known_errors": ["Against 9 binding energies of H, O and small molecules on Ru, Rh and Ir, derived from measurements, the mean absolute error was 0.33 eV (29% of the mean size) in rev-vdW-DF2, 0.49 (43%) in r²SCAN+rVV10, 0.33 (29%) in optB88-vdW and 0.29 (25%) in RPBE. In rev-vdW-DF2, all of them were too strong. RPBE's error is mostly that of NH₃ and two alkanes, which it binds too weakly or not at all. In rev-vdW-DF2, 7 differences between them of over 0.2 eV (0.61 on average) were 25% off, and 100% had the right sign. So rev-vdW-DF2 missed our pass mark (0.2 eV and 25%, with differences under 50% off and 85% right in sign). Trends between faces are barely tested. No measured case had a halogen, a precursor or a large ligand, or was on Mo or a compound.", "That check is of clean faces. Among spectators only two values were checked, water's binding among O on Ru and CO's barrier to burning among O on Rh (with 0.44 of a layer, against the measured 0.5), and the mean absolute error was 0.18 eV (20% of the mean size) in rev-vdW-DF2, 0.33 (37%) in r²SCAN+rVV10, 0.18 (21%) in optB88-vdW and 0.27 (30%) in RPBE. These are too few for a pass.", "A lower arrangement may exist. A fragment that is no step's reactant has seldom had such a start.", "Of 161 random states and tops on covered faces, a search twice as long from another seed found one lower by over 0.1 eV for 29 (18%), by 1.12 eV at most, and only a higher one for 25. It found one for 1 of the 2 that had none.", "In 14 random cases with no spin in the narrower cells, VASP's r²SCAN+rVV10 gave the saddles' heights over their two ends within 0.008 eV of this program's on average (1.0% of their mean size), and 0.04 eV at worst."], "search": "The learned potential PET-MAD relaxed 118 starts, and then 64 changes to the lowest. Some were set aside, as one of the slab's atoms left its site (5 starts); it broke up (4 starts); two spectators came within bonding distance (3 starts). Another learned potential relaxed the lowest again. DFT relaxed 6 of the proposed structures.", "reaction": "CH4(g) + SiH4(g) → SiH2CH3* + 1.5 H2(g)", "its_energy_eV": {"covered": {"rev-vdW-DF2": 0.22, "r²SCAN+rVV10": 0.4, "optB88-vdW": 0.44, "RPBE": 1.21, "range": "0.99 eV, 174% of their mean size (0.22 eV without RPBE)", "signs": "agree"}, "clean": {"rev-vdW-DF2": -0.85, "r²SCAN+rVV10": -0.88, "optB88-vdW": -0.64, "RPBE": -0.07}}, "rise_from_the_clean_face_eV": {"rev-vdW-DF2": 1.07, "r²SCAN+rVV10": 1.29, "optB88-vdW": 1.08, "RPBE": 1.28, "range": "0.22 eV, 19% of their mean size (0.22 eV without RPBE)", "signs": "agree"}, "in_rev-vdW-DF2": {"bonded": "Si to 2 Nb and 2 Si; H to 1 Nb (×2)", "bonded_on_the_clean_face": "Si to 2 Nb and 2 Si; H to 1 Nb (×2)", "bonds_to_the_slab_Å": {"Si5–Si(s)": [2.5, 2.59], "Si5–Nb(s)": [2.56, 2.65], "H6–Nb(s)": [1.89], "H7–Nb(s)": [1.86]}, "own_bonds_Å": {"C1–H2": 1.1, "C1–H3": 1.1, "C1–H4": 1.1, "C1–Si5": 1.9, "Si5–H6": 1.83, "Si5–H7": 1.76}, "bader_charge_e": -0.51, "bader_charges_e": {"C1": -0.67, "H2": 0.01, "H3": 0.01, "H4": 0.02, "Si5": 1.09, "H6": -0.47, "H7": -0.5}, "work_function_eV": {"the_layer_alone": 3.68, "with_it": 3.62}, "wavenumbers_cm-1": "136 181 194 206 237 284 511 635 665 732 756 789 1026 1216 1398 1404 1491 1524 2944 3015 3050", "to_the_nearest_spectators_Å": ["H4–H(l) 2.27", "H4–H(l) 2.33", "H6–H(l) 2.36"], "structure_Å": "C1 0.00 0.00 1.64; H2 -0.54 -0.84 2.09; H3 1.04 -0.02 2.00; H4 -0.47 0.94 1.97; Si5 0.03 -0.18 -0.26; H6 0.75 -1.85 -0.07; H7 -1.59 -0.85 -0.33; Nb(s) -1.76 -0.58 -2.16; Nb(s) 1.24 -1.73 -1.89; Si(s) -0.98 1.90 -1.45; Si(s) 2.17 0.81 -1.07; H(l) -2.70 1.30 1.79; H(l) 0.35 3.09 1.61; H(l) 0.87 -3.97 0.96"}, "doubts": ["Some of these results are doubtful; see the notes after them."], "notes_on_the_results": {"doubts": ["SiH2CH3*, with the layer, moves an atom of the slab by about 1.71 Å, so it doesn't simply lie on the face as that was cut.", "In rev-vdW-DF2 2 of 6 starts of SiH2CH3* didn't stay as they were. The lowest of those became SiCH3* + 2 H*, 0.21 eV below the given state, which may be short-lived."]}, "run_times": ["a search for a fragment's layers with the learned potential PET-MAD (167 atoms): 6,294 s on 16 vCPUs (AMD EPYC).", "anneals by molecular dynamics, and relaxations with a learned potential, and not DFT (135 atoms): 96 s on one shared H100.", "relaxations with a learned potential, and not DFT, 2 runs (135 to 142 atoms): 2 to 3 s each on one shared H100.", "rev-vdW-DF2 relaxation of a slab in our DFT code, 11 runs (135 to 142 atoms): 121 to 455 s each on 16 vCPUs (AMD EPYC, Intel Xeon).", "rev-vdW-DF2 single point on a slab in our DFT code, with a search for lower electronic states, 3 runs (135 to 142 atoms): 59 to 356 s each on 16 vCPUs (AMD EPYC, Intel Xeon).", "a search for a fragment's poses with the learned potential PET-MAD (94 atoms): 184 s on 16 vCPUs (AMD EPYC).", "a search for a fragment's poses among spectators with the learned potential PET-MAD (142 atoms): 993 s on 16 vCPUs (Intel Xeon).", "r²SCAN+rVV10 single point on a slab in our DFT code, with a search for lower electronic states, 2 runs (135 to 142 atoms): 128 to 246 s each on 16 vCPUs (AMD EPYC).", "optB88-vdW single point on a slab in our DFT code, with a search for lower electronic states, 2 runs (135 to 142 atoms): 78 to 205 s each on 16 vCPUs (AMD EPYC, Intel Xeon).", "RPBE single point on a slab in our DFT code, with a search for lower electronic states, 2 runs (135 to 142 atoms): 41 to 64 s each on 16 vCPUs (AMD EPYC).", "rev-vdW-DF2 force constants of an adsorbate by finite differences in our DFT code, 2 runs (142 atoms): 246 to 365 s each on 16 vCPUs (AMD EPYC)."]}